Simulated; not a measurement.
{"title": "AlCH₃(g) + H* → AlH(CH₃)*, at a surface Si atom on H-covered 4H-SiC(11-20)", "sort": "insertion in a surface bond", "process": "epitaxy on 4H-SiC from the vapour, or its doping, pretreatment or contamination", "equation": "AlCH₃(g) + H* → AlH(CH₃)*", "surface": "H-covered 4H-SiC(11-20): the unreconstructed a-plane. Each dangling bond bears H. The site is a surface Si atom. In the equation, * marks a group on the surface.", "molecules": ["monomethylaluminium"], "series": [{"series": "insertion in a surface bond, as the reaction changes (crystal: 4H-SiC; face: (11-20); cover of the other sites: H; at a surface Si atom)", "what_changes": "the reaction", "here": "AlCH₃(g) + H* → AlH(CH₃)*"}, {"series": "insertion in a surface bond, as the face changes (reaction: AlCH₃(g) + H* → AlH(CH₃)*; crystal: 4H-SiC; cover of the other sites: H)", "what_changes": "the face", "here": "(11-20), at a surface Si atom"}], "method": {"slab": "The slab has 5 atomic layers, and was built at the bulk's r²SCAN+rVV10 lattice constants. Its lowest layer is held, as is the underside's ending of H. The top's reconstruction and cover were chosen, and weren't tested against others. For this record DFT relaxed all but the 32 held atoms of the slab's 112 (Si₄₀C₄₀H₃₂), in a periodic cell of 10.65 by 10.07 Å at 90° (1.07 nm²) that is 25 Å high. Any DFT that went into making the slab beforehand, as for its lattice constants, was done in our DFT code, another plane-wave PAW code.", "dft": "Plane-wave PAW DFT in VASP 6.6.1, with a cutoff of 500 eV, a 2×2 mesh of k-points shifted from Γ by 0.5 and 0.5 of a step, Gaussian smearing of 0.02 eV and a dipole correction. Each gas is one molecule in a box, at the same cutoff. The PAW datasets are VASP's Al, C_GW_new, H_GW and Si, whose projectors are applied in real space on slabs. Structures were converged on r²SCAN+rVV10's own forces, to 0.03 eV/Å unless a doubt says otherwise, by our optimiser, in which a learned potential only chooses the next point. Each energy is then a single point from a fresh start, with its total moment held at a whole number. Where a closed shell on a slab had orbitals that polarise easily, or a narrow gap, a start with opposed moments was tried too, and a triplet if that won, if the gap was narrow or, in r²SCAN+rVV10, if one atom had filled and empty levels close together. A molecule with a small gap was tried at other total moments. Other methods began from r²SCAN+rVV10's moments, and on a slab kept an open shell's total. The lowest state is given, and that search can miss a lower one. The values in HSE06-D3(BJ), rev-vdW-DF2 and RPBE are such single points on r²SCAN+rVV10's structures, and not those methods' own minima or saddles. RPBE has no dispersion term, so can put a state that dispersion binds, as it does a large adsorbed molecule, far too high. Short launches in RPBE start each run, seed its spins, and print the charges of r²SCAN+rVV10's orbitals, which they then hold still. Their energies and forces, of which VASP can warn, aren't used.", "search": "Paths were searched with the potential PET-MAD (PET-MAD-S 1.6, learned from r²SCAN without spin), with D3(BJ) added. From 1 choice of reacting atoms it relaxed 112 poses with the bonds half made, tried to climb from 20 of them to saddles, and drove the bonds from 10 other starts, and found 10 paths, repeats included. 3 of the lowest paths were then tried in DFT. The record gives one that runs downhill from the gas if there is one, and otherwise the lowest, preferring those without side reactions. Each saddle has a negative curvature in DFT, and was followed down on both sides. A lower path, or another reaction altogether, may exist. Any barrier between the gas and the path's start wasn't searched for in DFT.", "clusters": "A value “on a cluster” is the slab's in HSE06-D3(BJ), plus the named method's less HSE06-D3(BJ)'s on C4H13AlSi, which is cut from each structure around the reacting atoms, with H on its 7 cut bonds. A gas is its own cluster. Those runs are PySCF's, all-electron and scalar-relativistic (X2C), with density fitting and no counterpoise correction. The functionals are in x2c-TZVPPall with added diffuse functions, and the VV10 and rVV10 terms are evaluated on densities that were converged without them. CCSD(T) is on restricted Hartree–Fock orbitals in x2c-TZVPPall, with a frozen core, and without the empty natural orbitals that MP2 and HSE06 hardly fill. MP2 adds those orbitals and the step to x2c-QZVPPall with diffuse functions, without extrapolating. Whatever the cluster leaves out, such as most of a molecule's binding by dispersion, stays the hybrid's. As a test of the cut, the change from r²SCAN+rVV10 to HSE06-D3(BJ) in the barrier differs by 0.03 eV between cluster and slab, or 3% of that value. In six other cases, ωB97M-V's values on a cluster lay a mean 0.07 eV (6%) from its values on the whole slab in our DFT code, mostly binding more, and 0.19 eV (25%) for one adsorption.", "zero_point_terms": "They are harmonic, from the vibrations of 12 atoms at and around the reacting bonds, with all the others held. Each is for r²SCAN+rVV10's own states, and needn't suit a method whose value is between others. DFT's are from central differences of 0.03 Å, which soften the turning of an X–H, so that a free H₂'s or HF's reads up to about 200i cm⁻¹. "}, "known_errors": ["This sort of step hasn't been checked against measurements. Where 17 of our saddles' energies from the gas were set against experiments, mostly for small molecules on silicon and metals, r²SCAN+rVV10 was off by 0.38 eV on average (70% of their mean size), and too low in 16. On the same structures the error was 0.30 eV (55%) in rev-vdW-DF2, 0.28 eV (51%) in RPBE. These checks, and any counts of repeated searches, are from calculations in our DFT code, another code. On our DFT code's structures for 81 cases, VASP's barriers and energies differed from that code's by a mean 0.016 eV in r²SCAN+rVV10 (1.4% of their mean size), by 0.009 eV or less in HSE06-D3(BJ) and RPBE (under 1%), and by 0.031 eV in rev-vdW-DF2 (3%). In the 38 quickest of 64 cases that were repeated whole, r²SCAN+rVV10's values differed by a median 0.013 eV (1%). But three of those searches ended with another path or site, and had values up to fourfold, or 1.5 eV, apart.", "In 94 random steps of this kind, a second search with two to four times the tries found a path more than 0.1 eV lower, or one with no barrier, in 6, where barriers averaged 1.0 eV. Six slower ones hadn't ended, and neither search can find a mechanism that wasn't among its routes.", "In our DFT code, a finer k-mesh moved barriers and reaction energies by under 0.01 eV on average (under 1%), and by 0.17 eV at most.", "Energies are electronic ones, extrapolated to no smearing, with no zero-point, thermal or entropy terms and no spin–orbit coupling. They hold for this slab and coverage, and the slab's size wasn't varied for this case."], "reacting_bonds": {"site_and_mechanism": "the Al atom enters the Si–H bond", "bonds_to_form": ["Al113–Si9", "Al113–H111"], "bonds_to_break": ["Si9–H111"]}, "outcome": "One saddle was found on the path.", "values": [{"quantity": "barrier", "definition": "The energy of the saddle less that of the adsorbed complex. The path itself starts 0.04 eV above the latter, and no barrier between those two was calculated.", "eV": {"r²SCAN+rVV10": 0.96, "CCSD(T) on a cluster": 1.25, "HSE06-D3(BJ)": 1.13, "rev-vdW-DF2": 1.03, "RPBE": 1.13, "ωB97M-V on a cluster": 1.33}, "agreement": "The slab's 3 methods with dispersion span 0.17 eV, or 18% of r²SCAN+rVV10's value.", "zero_point_term_to_add_eV": {"r²SCAN+rVV10": 0.0}}, {"quantity": "saddle's energy from the gas", "definition": "The energy of the saddle less that of the reactants apart. It's negative where the saddle lies below the gas's level.", "eV": {"r²SCAN+rVV10": 0.52, "CCSD(T) on a cluster": 0.72, "HSE06-D3(BJ)": 0.49, "rev-vdW-DF2": 0.6, "RPBE": 1.2, "ωB97M-V on a cluster": 0.77}, "agreement": "The slab's 3 methods with dispersion agree on the sign, and span 0.11 eV, or 21% of r²SCAN+rVV10's value. RPBE, without dispersion, has the same sign as r²SCAN+rVV10.", "zero_point_term_to_add_eV": {"r²SCAN+rVV10": 0.02}}, {"quantity": "reverse barrier", "definition": "The energy of the saddle less that of the path's end.", "eV": {"r²SCAN+rVV10": 1.81, "CCSD(T) on a cluster": 1.9, "HSE06-D3(BJ)": 1.83, "rev-vdW-DF2": 1.72, "RPBE": 1.81, "ωB97M-V on a cluster": 1.86}, "agreement": "The slab's 3 methods with dispersion span 0.11 eV, or 6% of r²SCAN+rVV10's value.", "zero_point_term_to_add_eV": {"r²SCAN+rVV10": -0.01}}, {"quantity": "largest rise", "definition": "Each method's own largest rise from one state to a later one, between the reactants and the products, among the states that it calculated. In r²SCAN+rVV10 it's from the adsorbed complex to the saddle.", "eV": {"r²SCAN+rVV10": 0.96, "CCSD(T) on a cluster": 1.25, "HSE06-D3(BJ)": 1.13, "rev-vdW-DF2": 1.03, "RPBE": 1.2, "ωB97M-V on a cluster": 1.33}, "agreement": "The slab's 3 methods with dispersion span 0.17 eV, or 18% of r²SCAN+rVV10's value.", "zero_point_term_to_add_eV": {"r²SCAN+rVV10": 0.0}}, {"quantity": "adsorption energy", "definition": "The energy of the adsorbed complex less that of the reactants apart. It's negative where the gas binds, before it reacts. Only places near the reacting sites were searched.", "eV": {"r²SCAN+rVV10": -0.44, "CCSD(T) on a cluster": -0.54, "HSE06-D3(BJ)": -0.64, "rev-vdW-DF2": -0.43, "RPBE": 0.07, "ωB97M-V on a cluster": -0.55}, "agreement": "The slab's 3 methods with dispersion agree on the sign, and span 0.21 eV, or 48% of r²SCAN+rVV10's value. RPBE, without dispersion, has the opposite sign to r²SCAN+rVV10.", "zero_point_term_to_add_eV": {"r²SCAN+rVV10": 0.02}}, {"quantity": "reaction energy", "definition": "The energy of the path's end less that of the reactants apart. It's negative where the step releases energy. The product is the minimum in which this path ends, and may not be the lowest.", "eV": {"r²SCAN+rVV10": -1.29, "CCSD(T) on a cluster": -1.18, "HSE06-D3(BJ)": -1.33, "rev-vdW-DF2": -1.11, "RPBE": -0.6, "ωB97M-V on a cluster": -1.09}, "agreement": "The slab's 3 methods with dispersion agree on the sign, and span 0.22 eV, or 17% of r²SCAN+rVV10's value. RPBE, without dispersion, has the same sign as r²SCAN+rVV10.", "zero_point_term_to_add_eV": {"r²SCAN+rVV10": 0.03}}], "rate_constants": {"about": "log₁₀ of rates in s⁻¹ over one saddle at one site, by harmonic transition-state theory. Each takes its method's energies, and r²SCAN+rVV10's quantum vibrations of the atoms that the zero-point terms cover, with those under 50 cm⁻¹ raised to that. The spread is that of the methods with dispersion. It isn't the whole error, since tunnelling, other paths, anharmonic motion and the other atoms' entropy are left out. None is given where a barrier is too low for the theory, or from a molecule that the method binds by under 3kT. They haven't been checked against measurements, and aren't rates of growth or etching.", "tables": [{"of": "From the gas over the saddle. It's for a free site and an ideal gas at 1 Torr, and holds while adsorbed molecules mostly desorb again. None is given where they would mostly fill the site.", "rates": [{"celsius": 1100, "log10_per_second": {"r²SCAN+rVV10": 0.7, "CCSD(T) on a cluster": 0.0, "HSE06-D3(BJ)": 0.8, "rev-vdW-DF2": 0.4, "RPBE": -1.8, "ωB97M-V on a cluster": -0.2}, "spread_in_decades": 1.0}, {"celsius": 1350, "log10_per_second": {"r²SCAN+rVV10": 1.1, "CCSD(T) on a cluster": 0.5, "HSE06-D3(BJ)": 1.2, "rev-vdW-DF2": 0.9, "RPBE": -1.0, "ωB97M-V on a cluster": 0.3}, "spread_in_decades": 0.9}, {"celsius": 1600, "log10_per_second": {"r²SCAN+rVV10": 1.5, "CCSD(T) on a cluster": 0.9, "HSE06-D3(BJ)": 1.5, "rev-vdW-DF2": 1.2, "RPBE": -0.4, "ωB97M-V on a cluster": 0.8}, "spread_in_decades": 0.7}]}, {"of": "From the adsorbed complex over the saddle. The molecule can desorb instead, so this doesn't rank gases by how readily they react.", "rates": [{"celsius": 1100, "log10_per_second": {"r²SCAN+rVV10": 8.3, "CCSD(T) on a cluster": 7.2, "HSE06-D3(BJ)": 7.7, "rev-vdW-DF2": 8.0, "RPBE": null, "ωB97M-V on a cluster": 7.0}, "spread_in_decades": 1.3}, {"celsius": 1350, "log10_per_second": {"r²SCAN+rVV10": null, "CCSD(T) on a cluster": 7.9, "HSE06-D3(BJ)": 8.3, "rev-vdW-DF2": null, "RPBE": null, "ωB97M-V on a cluster": 7.7}}, {"celsius": 1600, "log10_per_second": {"r²SCAN+rVV10": null, "CCSD(T) on a cluster": 8.5, "HSE06-D3(BJ)": 8.8, "rev-vdW-DF2": null, "RPBE": null, "ωB97M-V on a cluster": 8.3}}]}, {"of": "Backwards from the path's end over the saddle.", "rates": [{"celsius": 1100, "log10_per_second": {"r²SCAN+rVV10": 6.2, "CCSD(T) on a cluster": 5.9, "HSE06-D3(BJ)": 6.2, "rev-vdW-DF2": 6.6, "RPBE": 6.2, "ωB97M-V on a cluster": 6.0}, "spread_in_decades": 0.7}, {"celsius": 1350, "log10_per_second": {"r²SCAN+rVV10": 7.2, "CCSD(T) on a cluster": 7.0, "HSE06-D3(BJ)": 7.2, "rev-vdW-DF2": 7.5, "RPBE": 7.3, "ωB97M-V on a cluster": 7.1}, "spread_in_decades": 0.5}, {"celsius": 1600, "log10_per_second": {"r²SCAN+rVV10": 8.0, "CCSD(T) on a cluster": 7.8, "HSE06-D3(BJ)": 7.9, "rev-vdW-DF2": 8.2, "RPBE": 8.0, "ωB97M-V on a cluster": 7.8}, "spread_in_decades": 0.4}]}]}, "notes": ["HSE06-D3(BJ)'s exact exchange is on VASP's coarser grid (PRECFOCK = Fast). "], "states": {"about": "All of these are r²SCAN+rVV10's, unless a key names another method. An atom's number is its place in the cell, and a bonded neighbour is any atom within about 1.3 times the sum of the covalent radii, which at a saddle can be a mere contact. Energies count from the surface before the step, with any arriving gas far away. An imaginary wavenumber is from DFT's curvature along a direction that the optimiser's model gave, so its size is roughly a lower limit. Stiff vibrations are the harmonic ones above 1300 cm⁻¹, of the atoms around the reacting bonds alone. A slab's gap and edges are those of the whole thin slab at its k-points, surface states and underside included, so they aren't the material's own. Those points omit Γ, so they can overstate even the slab's gap, and serve only to compare states. Where a molecule has no bound empty level, its LUMO is a state of its box. The dipole is the whole cell's, and is positive where its positive end is on top. Bader's charges are from VASP's smooth valence density, in basins that critic2 found, and in tests lay up to 0.23 e from those of our DFT code (about 6% of Si's, and 10% of H's). ", "in_order": [{"state": "the surface before the step", "is": "a minimum", "lengths_Å": {"Si9–H111": 1.49}, "stiff_vibrations_per_cm": [2159, 3016, 3034], "bonded_neighbours_Å": {"Si9": "H111 1.49, C8 1.87, C11 1.87, C23 1.88", "H111": "Si9 1.49"}, "bader_charges_e": {"Si9": 2.73, "H111": -0.66}, "gap_eV": {"r²SCAN+rVV10": 3.95, "HSE06-D3(BJ)": 4.53}, "band_edges_from_the_vacuum_eV": {"r²SCAN+rVV10": {"highest_filled": -5.6, "lowest_empty": -1.64}, "HSE06-D3(BJ)": {"highest_filled": -5.99, "lowest_empty": -1.46}}, "dipole_e_Å": 0.0}, {"state": "the arriving gas", "is": "a molecule of AlCH₃", "stiff_vibrations_per_cm": [1409, 1410, 2969, 3051, 3056], "bonded_neighbours_Å": {"Al113": "C114 1.98"}, "bader_charges_e": {"Al113": 0.78}, "homo_lumo_gap_eV": {"r²SCAN+rVV10": 2.9, "HSE06-D3(BJ)": 3.47}}, {"state": "the adsorbed complex", "is": "a minimum off the path, the lowest that was found with the gas whole, which may lie at another site", "energy_eV": -0.44, "lengths_Å": {"Al113–H102": 2.37, "Al113–H111": 2.4}, "stiff_vibrations_per_cm": [1418, 1426, 1964, 2972, 3030, 3033, 3049, 3058], "bonded_neighbours_Å": {"H102": "Si6 1.52", "H111": "Si9 1.52", "Al113": "C114 2.00"}, "bader_charges_e": {"H102": -0.69, "H111": -0.69, "Al113": 0.84, "sum over the atoms from the gas": 0.07}, "gap_eV": {"r²SCAN+rVV10": 2.48, "HSE06-D3(BJ)": 3.03}, "dipole_e_Å": -0.19}, {"state": "the path's start", "is": "a minimum", "energy_eV": -0.41, "lengths_Å": {"Al113–Si9": 3.63, "Al113–H111": 2.55, "Si9–H111": 1.51}}, {"state": "the saddle", "is": "a saddle", "energy_eV": 0.52, "lengths_Å": {"Al113–Si9": 2.42, "Al113–H111": 1.71, "Si9–H111": 1.88}, "angles_deg": {"H111–Si9–Al113": 45, "Si9–H111–Al113": 84}, "imaginary_wavenumber_per_cm": 252, "stiff_vibrations_per_cm": [1424, 1436, 1557, 3003, 3021, 3026, 3084, 3116], "bonded_neighbours_Å": {"Si9": "C11 1.88, C8 1.89, C23 1.91, H111 1.88, Al113 2.42", "H111": "Al113 1.71, Si9 1.88", "Al113": "H111 1.71, C114 1.97, Si9 2.42"}, "bader_charges_e": {"Si9": 2.0, "H111": -0.71, "Al113": 1.48, "sum over the atoms from the gas": 0.8}, "gap_eV": {"r²SCAN+rVV10": 2.13, "HSE06-D3(BJ)": 2.69}, "dipole_e_Å": 0.13}, {"state": "the path's end", "is": "a minimum", "energy_eV": -1.29, "lengths_Å": {"Al113–Si9": 2.49, "Al113–H111": 1.6, "Si9–H111": 3.46}, "stiff_vibrations_per_cm": [1428, 1437, 1867, 2999, 3011, 3016, 3069, 3103], "bonded_neighbours_Å": {"Si9": "C8 1.89, C11 1.89, C23 1.91, Al113 2.49", "H111": "Al113 1.60", "Al113": "H111 1.60, C114 1.96, Si9 2.49"}, "bader_charges_e": {"Si9": 1.48, "H111": -0.72, "Al113": 2.05, "sum over the atoms from the gas": 1.32}, "gap_eV": {"r²SCAN+rVV10": 3.25, "HSE06-D3(BJ)": 3.89}, "dipole_e_Å": -0.02}]}, "structures": {"about": "Positions in Å of the reacting groups and the atoms that hold them, with the vacuum along +z. The slab is periodic in its plane, so two bonded atoms may be printed a cell apart. The minima and saddles are r²SCAN+rVV10's.", "the path's start": "C8 6.20 4.40 13.30; Si9 4.46 5.05 13.32; C11 4.46 6.92 13.32; C23 3.55 4.40 11.81; H111 3.79 4.55 14.58; Al113 5.00 3.50 16.56; C114 3.37 2.37 16.79; H115 2.45 2.82 16.39; H116 3.45 1.36 16.36; H117 3.20 2.24 17.87", "the saddle": "C8 6.21 4.40 13.28; Si9 4.46 5.06 13.41; C11 4.50 6.94 13.34; C23 3.55 4.41 11.86; H111 2.84 5.38 14.32; Al113 3.51 4.37 15.52; C114 2.04 4.30 16.82; H115 1.57 5.28 16.94; H116 1.27 3.62 16.44; H117 2.35 3.93 17.79", "the path's end": "C8 6.19 4.39 13.31; Si9 4.42 5.04 13.40; C11 4.46 6.93 13.32; C23 3.55 4.41 11.83; H111 2.68 5.76 16.31; Al113 3.35 4.50 15.58; C114 3.28 2.84 16.61; H115 3.51 3.06 17.66; H116 2.25 2.45 16.61; H117 3.93 2.03 16.28"}, "run_times": ["relaxations with the learned potential PET-MAD and D3(BJ) (112 atoms): 33 s on 8 vCPUs (AMD EPYC).", "search for the step's paths with the learned potential PET-MAD and D3(BJ) (117 atoms): 1,499 s on 16 vCPUs (Intel Xeon).", "single points of a molecule or a capped cluster in HSE06-D3(BJ), ωB97M-V, r²SCAN+rVV10, in a triple-zeta basis, in PySCF, 5 runs (5 to 19 atoms): 19 to 118 s each on 8 vCPUs (AMD EPYC, Intel Xeon).", "CCSD(T) of a molecule or a capped cluster in a triple-zeta basis, with MP2 in a quadruple-zeta one, in PySCF, 5 runs (5 to 19 atoms): 12 to 190 s each on 8 vCPUs (AMD EPYC, Intel Xeon)."]}